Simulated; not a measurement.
{"formula": "LiMgScBr6", "space_group": "P-31c", "property": "band gap", "method": {"name": "HSE06, without phonons or spin–orbit coupling, but for the values that name the coupling", "program": "dft"}, "notes": ["The change that spin–orbit coupling makes to the gap is from HSE06 made self-consistent with it."], "values": {"band_gap_eV": 4.28, "gap_type": "indirect", "valence_top_at": "Γ", "conduction_bottom_at": "M", "least_direct_gap_eV": 4.37, "least_direct_gap_at": "Γ", "band_gap_with_spin_orbit_eV": 4.15, "least_direct_gap_with_spin_orbit_eV": 4.24}, "structure": {"cell": {"a": 6.656, "c": 12.3}, "sites": [["Li", "2b", 0, 0, 0], ["Mg", "2c", "1/3", "2/3", 0.25], ["Sc", "2d", "2/3", "1/3", 0.25], ["Br", "12i", 0.0017, 0.3459, 0.6272]], "relaxed_in": "r²SCAN+rVV10", "starting_structure": "a calculated one from the Alexandria database"}, "ground_state": {"method": "r²SCAN+rVV10", "program": "dft", "energy_above_hull_meV_per_atom": 23, "band_gap_eV": 3.31, "magnetic_order": "none"}, "notes_on_the_results": {"on_the_method": {"known_error": "In our tests on ten ionic halides to which it gave 4 to 6 eV, HSE06 was 1.1 to 2.6 eV narrower than the measured band gap."}}, "run_times": {"this_property": ["HSE06 single point with band energies (18 atoms, 12 k-points, bands at 2 k-points): 18 s on 16 vCPUs (Intel Xeon).", "r²SCAN+SOC single point with band energies (18 atoms, 18 k-points, with a search for the band edges over many further k-points): 5 s on 16 vCPUs (AMD EPYC).", "HSE06+SOC single point (18 atoms, 12 k-points): 1.7 min on 16 vCPUs (Intel Xeon).", "r²SCAN single point, 2 runs (18 atoms): 11 s (32 k-points) and 24 s (108 k-points) on 4 vCPUs (Intel Xeon).", "r²SCAN single point with band energies, 2 runs (18 atoms, 32 k-points): 8 s (bands at 35 k-points) and 10 s (bands at 30 k-points) on 16 vCPUs (Intel Xeon).", "r²SCAN single point with band energies (18 atoms, 32 k-points, bands at 8 k-points): 10 s on 4 vCPUs (Intel Xeon).", "Together these used 41 vCPU-minutes."]}}